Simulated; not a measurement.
{"formula": "Cs2CaSn2S4", "space_group": "C2/m", "property": "relaxed structure and formation energy", "method": {"name": "r²SCAN+rVV10", "program": "dft"}, "notes": ["A learned potential took the relaxation's first steps, and DFT finished it. No distortion of lower symmetry was looked for, except any that an order of spins or orbitals brings, so the crystal may be unstable against one.", "The values with spin–orbit coupling rest on a further run, with no atom moved. All the others leave it out.", "The hull is built from a list of measured and predicted phases of these elements, in the same method. Most of those were relaxed by a learned potential and then loosely by DFT, which in a few left the potential's cell as it was.", "A label such as S1 counts that element's sites, in the structure's order.", "The formation energy is relative to bcc Cs, fcc Ca, grey Sn and orthorhombic S₈.", "Our list of phases has no other structure of this formula, so none was compared.", "The gap in r²SCAN+rVV10 is typically 20 to 30% too narrow, by our tests."], "structure": {"cell": {"a": 18.223, "b": 3.964, "c": 8.429, "beta": 115.15}, "sites": [["Cs", "4i", 0.1231, 0, 0.6823], ["Ca", "2a", 0, 0, 0], ["Sn", "4i", 0.3286, 0, 0.6727], ["S", "4i", 0.1725, 0, 0.1265], ["S", "4i", 0.4771, 0, 0.7432]], "relaxed_in": "r²SCAN+rVV10", "before_relaxation": {"source": "a calculated one from the Alexandria database", "space_group": "C2/m", "cell": {"a": 18.503, "b": 4.093, "c": 8.674, "beta": 117.59}, "sites": [["Cs", "4i", 0.1209, 0, 0.6898], ["Ca", "2a", 0, 0, 0], ["Sn", "4i", 0.3227, 0, 0.6742], ["S", "4i", 0.1727, 0, 0.1257], ["S", "4i", 0.4711, 0, 0.7416]]}}, "values": {"formation_energy_eV_per_atom": -1.305, "energy_above_hull_meV_per_atom": 26, "cohesive_energy_eV_per_atom": 3.86, "band_gap_eV": 1.24, "gap_is_direct": false, "least_direct_gap_eV": 1.37, "density_g_per_cm3": 4.05, "volume_Å3_per_atom": 30.62, "magnetic_order": "none", "formation_energy_with_spin_orbit_eV_per_atom": -1.302, "band_gap_with_spin_orbit_eV": 1.23, "least_direct_gap_with_spin_orbit_eV": 1.36, "dimensions_of_bonding": 3, "is_polar": false, "nearest_neighbours_Å": {"Sn–S": 2.51, "Ca–S": 2.83, "Cs–S": 3.46}, "neighbours": {"Cs": "7 S at 3.46 to 3.91 Å and 1 Sn at 3.78 Å", "Ca": "6 S (4 at 2.83 and 2 at 2.86 Å) [CaS₆ octahedron, angles 86 to 94°]", "Sn": "3 S (1 at 2.51 and 2 at 2.61 Å) [SnS₃ trigonal pyramid]", "S1": "2 Sn at 2.61 Å, 1 Ca at 2.86 Å and 3 Cs (1 at 3.46 and 2 at 3.91 Å)", "S2": "1 Sn at 2.51 Å, 2 Ca at 2.83 Å and 4 Cs (2 at 3.53 and 2 at 3.82 Å)"}, "shortest_distances_of_other_pairs_Å": {"Sn–Sn": 3.68, "Ca–Sn": 3.74, "Cs–Cs": 3.96, "Ca–Ca": 3.96}, "lowest_mixture_of_other_formulas": [{"formula": "CsSnS2", "space_group": "Pnma", "share_of_atoms": 0.444, "formation_energy_eV_per_atom": -1.012, "structure_is_from": "Alexandria"}, {"formula": "Cs3SnS3", "space_group": "C2/c", "share_of_atoms": 0.259, "formation_energy_eV_per_atom": -1.268, "structure_is_by_analogy": true}, {"formula": "CaS", "space_group": "Fm-3m", "share_of_atoms": 0.222, "formation_energy_eV_per_atom": -2.485, "structure_is_from": "the Materials Project"}, {"formula": "Sn", "share_of_atoms": 0.074}], "energy_above_that_mixture_meV_per_atom": 26}, "notes_on_the_results": {"notes": ["Through its 6 S, Ca shares edges with 2 Ca and 4 Sn. Through its 3 S, Sn shares edges with 2 Ca, and corners with 2 Sn (Sn–S–Sn 99°). That count leaves out Cs.", "No moments survive from a start with parallel spins.", "The band gap is indirect, from Γ to the zone-boundary point k = (1, 0, −0.5). The least direct gap lies at the zone-boundary point k = (1, 0, −0.5). Here k is in the reciprocal axes of the conventional cell."], "on_the_method": {"known_error": "On compounds with a large volume per atom in our tests, it missed measured formation enthalpies by 0.06 eV per atom and volumes by 1.7% on average. Its competing phases and elements may have used any of our builds. Put on one zero, their energies agreed within 0.13 meV per atom in nine of ten, but about one magnetic run in fifty ended in another state."}}, "run_times": {"relaxation_and_ground_state": ["The learned potential PET-MAD, first guess at the structure, which DFT may not use (9 atoms): 11 s on 4 vCPUs (AMD EPYC).", "r²SCAN+rVV10 single point, 2 runs (9 atoms): 6 s (24 k-points) and 11 s (36 k-points, spin-polarised) on 4 vCPUs (Intel Xeon).", "r²SCAN+rVV10 single point (9 atoms, 160 k-points): 8 s on 16 vCPUs (Intel Xeon).", "r²SCAN+rVV10 relaxation (9 atoms, 36 k-points, 7 steps): 12 s on 16 vCPUs (Intel Xeon).", "r²SCAN+rVV10 single point with band energies (9 atoms, 36 k-points, bands at 60 k-points): 7 s on 16 vCPUs (Intel Xeon).", "r²SCAN+rVV10 single point with band energies (9 atoms, 36 k-points, bands at 11 k-points): 7 s on 4 vCPUs (Intel Xeon).", "r²SCAN+rVV10+SOC single point with band energies (9 atoms, 24 k-points, bands at 11 k-points): 4 s on 16 vCPUs (AMD EPYC).", "Together these used 11 vCPU-minutes."]}}